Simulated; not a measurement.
{"formula": "GdIn3", "space_group": "Pm-3m", "property": "a structure, formation energy and energy above competing phases from up to four learned potentials", "method": {"name": "a look by learned potentials, starting from the crystal as relaxed in r²SCAN", "program": "UPET 0.3.1; MACE 0.3.16; ASE 3.30", "run_in": "the learned potential PET-OMATPES", "as_run": ["Learned potentials relaxed the crystal again, with its symmetry kept, so the structure and all values here come from their relaxations and not from DFT's. They give no moments and no gap. This is PET-OMATPES's structure."], "in_general": "Up to four learned potentials, and not DFT, relax the crystal, its elements and its likeliest competing phases: PET-MAD 1.6 and PET-OMATPES, which learned r²SCAN, and PET-OMat and MACE-MPA-0, which learned PBE. The first that suits it gives the values. None has dispersion or tells magnetic orders apart. For nine in ten dense, nonmagnetic crystals, volume was within 1% of r²SCAN's, and energy above competing phases within 25 meV per atom. ASE relaxes each structure, and our own scripts compare their energies. A gas is taken as a solid, with a fixed correction to r²SCAN's gas in the potentials that learned that functional."}, "notes": ["potential | learned from | space group | volume (Å³ per atom) | formation energy (eV per atom) | height above the lowest mixture (meV per atom)", "PET-MAD is left out, since it didn't learn Gd soundly.", "Fixed settings of the potentials' relaxations of a crystal and its competing phases, unless a run says otherwise: BFGS moves the atoms and the cell together, in steps of up to 0.15 Å, until the forces are under 0.003 eV/Å or ten energies in a row lie within 0.04 meV per atom. It stops after 300 steps, or fewer in a cell of over 20 atoms, and has then settled only if its energy moved by under 2 meV per atom in the last fifth of those steps."], "values": {"volume_in_a_learned_potential_at_its_own_relaxed_structure_in_Å³_per_atom": 25.02, "formation_energy_in_a_learned_potential_at_its_own_relaxed_structures_in_eV_per_atom": -0.529, "energy_above_competing_phases_in_a_learned_potential_at_its_own_relaxed_structures_in_meV_per_atom": -113}, "structure": {"cell": {"a": 4.632}, "sites": [["Gd", "1a", 0, 0, 0], ["In", "3c", 0, 0.5, 0.5]], "relaxed_in": "r²SCAN", "starting_structure": "a calculated one from the Materials Project"}, "notes_on_the_results": {"notes": ["Learned potentials relaxed the crystal again, with its symmetry kept, so the structure and all values here come from their relaxations and not from DFT's. They give no moments and no gap. This is PET-OMATPES's structure.", "Relaxed GdIn₃: space group Pm-3m, 4 atoms in the primitive cell, 25.02 Å³ per atom, 8.32 g/cm³", "{\"group\": \"Pm-3m\", \"cell\": {\"a\": 4.643}, \"sites\": [[\"Gd\", \"1a\", 0, 0, 0], [\"In\", \"3c\", 0, 0.5, 0.5]]}", "Neighbours: Gd has 12 In at 3.28 Å [cuboctahedron]. In has 4 Gd at 3.28 Å and 8 In at 3.28 Å [cuboctahedron].", "PET-OMATPES | r²SCAN | Pm-3m | 25.02 | −0.529 | −113", "PET-OMat | PBE | Pm-3m | 25.62 | −0.465 | −114", "MACE-MPA-0 | PBE | Pm-3m | 25.38 | −0.445 | −105", "Each potential's energies are on its own scale. It relaxed the elements too, and the listed phases that were likeliest to compete: 5 compounds of other formulas. In PET-OMATPES the energy above these competing phases is −113 meV per atom, which is the height above the mixture.", "In PET-OMATPES, the lowest mixture is 75% GdIn₂ (structure by analogy, space group Imma) and 25% elemental In (space group I4/mmm), by atoms. In PET-OMat, it is 75% GdIn₂ (structure by analogy, space group Cmmm) and 25% elemental In (space group I4/mmm), by atoms. In MACE-MPA-0, it is 75% GdIn₂ (structure by analogy, space group Cmmm) and 25% elemental In (space group Fm-3m, relaxed from I4/mmm), by atoms.", "Relaxing the crystal took 2 steps in PET-OMATPES (from PET-OMat's result), 3 steps in PET-OMat and 2 steps in MACE-MPA-0."]}, "run_times": {"this_calculation": ["The learned potentials MACE-MPA-0, PET-OMat and PET-OMATPES, relaxation in each, 9 runs: from 15 s (4 atoms) to 28 s (16 atoms) on 4 vCPUs (AMD EPYC), summing to 3.5 min.", "The learned potentials MACE-MPA-0, PET-MAD, PET-OMat and PET-OMATPES, relaxation in each (1 atom): 29 s on 4 vCPUs (AMD EPYC).", "Together these used 16 vCPU-minutes."]}}